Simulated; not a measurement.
{"series": "adsorption of a growth species, as the face changes (reaction: GaCl(g) → GaCl*; crystal: InAs; cover: none)", "what_changes": "the face", "about": "These values are gathered from the members' own records, and the series may have further members that aren't given here. A pair of members is compared in the methods that have both. The methods disagree on it if two put it in opposite orders, each by more than any stated margin, and it's otherwise too close to tell if one is within that margin. Signs are counted likewise. A percentage is null where the mean size is within the margin. Agreement between methods doesn't show that they're right.", "quantities": [{"quantity": "the adsorption energy, in eV", "methods_and_checks": ["Plane-wave PAW DFT on slabs in the DFT code, with no zero-point terms. A learned potential proposed the structures, r²SCAN+rVV10 converged them, and any other method is a single point on those. This sort of step hasn't been checked against measurements. Where 17 of our saddles' energies from the gas were set against experiments, mostly for small molecules on silicon and metals, r²SCAN+rVV10 was off by 0.38 eV on average (70% of their mean size), and too low in 16. On the same structures the error was 0.30 eV (55%) in rev-vdW-DF2, 0.28 eV (51%) in RPBE. RPBE has no dispersion term, so can put a state that dispersion binds, as it does a large adsorbed molecule, far too high. The methods' agreement is therefore also counted without it."], "members": [{"member": "(001)-β2(2×4)", "note": "Its own record lists a doubt. It opens a bond of the surface's as it binds.", "r²SCAN+rVV10": -2.49, "HSE06-D3(BJ)": -2.61, "rev-vdW-DF2": -1.82, "RPBE": -1.19}, {"member": "(110)", "r²SCAN+rVV10": -1.41, "HSE06-D3(BJ)": -1.47, "rev-vdW-DF2": -1.12, "RPBE": -0.46, "ωB97M-V": -1.15}, {"member": "(111)B-2×2", "note": "Its own record lists a doubt. It opens a bond of the surface's as it binds.", "r²SCAN+rVV10": -0.98, "HSE06-D3(BJ)": -1.07, "rev-vdW-DF2": -0.61, "RPBE": -0.18}], "agreement": {"margin": 0.03, "all methods but RPBE": {"on_each_member's_sign": {"agree": 3, "disagree": 0}, "on_each_pair's_order": {"agree": 3, "disagree": 0}}, "all methods": {"on_each_member's_sign": {"agree": 3, "disagree": 0}, "on_each_pair's_order": {"agree": 3, "disagree": 0}}, "HSE06-D3(BJ) against r²SCAN+rVV10": {"on_each_member's_sign": {"agree": 3, "disagree": 0}, "on_each_pair's_order": {"agree": 3, "disagree": 0}, "mean_difference": -0.09, "mean_absolute_difference_as_percent_of_the_mean_size": 5.5, "mean_absolute_difference_in_changes_between_members_as_percent_of_their_mean_size": 4.0}, "rev-vdW-DF2 against r²SCAN+rVV10": {"on_each_member's_sign": {"agree": 3, "disagree": 0}, "on_each_pair's_order": {"agree": 3, "disagree": 0}, "mean_difference": 0.443, "mean_absolute_difference_as_percent_of_the_mean_size": 27.3, "mean_absolute_difference_in_changes_between_members_as_percent_of_their_mean_size": 25.2}, "RPBE against r²SCAN+rVV10": {"on_each_member's_sign": {"agree": 3, "disagree": 0}, "on_each_pair's_order": {"agree": 3, "disagree": 0}, "mean_difference": 1.02, "mean_absolute_difference_as_percent_of_the_mean_size": 62.5, "mean_absolute_difference_in_changes_between_members_as_percent_of_their_mean_size": 33.1}}}]}